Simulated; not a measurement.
{"formula": "HfTiO4", "space_group": "P1", "property": "lattice thermal conductivity", "of": {"temperature_K": 600}, "method": {"name": "the phonons' Boltzmann equation with three-phonon, four-phonon and isotope scattering, and wave-like tunnelling between branches, on forces from r²SCAN", "program": "The DFT code, phono3py 4.13 and FourPhonon 1.3, with our own scripts for the force constants", "known_error": "In our test of r²SCAN near 300 K on 7 crystals with such strongly damped phonons, it was typically a factor of 1.4 from the measured value, and mostly too low."}, "notes": ["Hf and Ti are ordered here on sites with like surroundings, over which a real sample may mix them at random. The conductivity is the ordered model's. Scattering by disorder is left out, so the disordered alloy's may be several times lower, above all where it mixes unlike masses.", "The conductivity is a mean over directions, for the perfect lattice as it is at 0 K, whether or not that survives to this temperature.", "The force constants were fitted to the forces in 296 randomly displaced supercells, with Born charges found by perturbation theory with r²SCAN.", "The strongest bonds set the cubic forces' share, which says little of a loosely held atom.", "The carriers' medians are weighted by the heat that each mode carries, and that of the free path needn't be the product of the other two. These medians follow whichever modes still carry the heat, so more scattering can raise them.", "Branches are counted from the lowest at each wavevector.", "The phonons' mesh has 315 wavevectors, and a listed mode's share of the heat is that of all its equivalent wavevectors together. The modes nearest Γ also stand for the longer waves that the mesh misses, so their shares, and those of the lowest frequencies, depend on the mesh.", "Tunnelling between branches is in the conductivity, and is left out of the shares of the heat and of the medians.", "An element's sites are numbered in the order in which the structure lists them.", "Wavevectors q are in the reciprocal axes of the conventional cell.", "The values leave out spin–orbit coupling.", "The remaining notes are on the crystal's structure and ground state.", "In a wide-gap oxide of Ti, V, Nb, Ta, Mo or W, the gap in r²SCAN is typically 0 to 15% below the measured edge of absorption, by our tests."], "caution": "Some of these results are doubtful; see the notes after them.", "values": {"conductivity_W_per_m_K": 2.3, "conductivity_by_axis_W_per_m_K": {"a": 2.6, "b": 1.8, "c": 2.6}, "isotopically_pure_conductivity_W_per_m_K": 2.3, "conductivity_in_100_nm_grains_W_per_m_K": 2.0, "conductivity_by_axis_within_one_100_nm_grain_W_per_m_K": {"a": 2.2, "b": 1.6, "c": 2.2}, "frequency_below_which_heat_is_carried_in_100_nm_grains_cm-1": {"50%": 59, "90%": 315}, "percent_of_heat_by_the_lowest_three_branches_in_100_nm_grains": 64, "lattice_thermal_diffusivity_mm2_per_s": 0.68, "isochoric_heat_capacity_MJ_per_m3_K": 3.41, "heat_carriers": {"median_free_path_nm": 16, "median_speed_km_per_s": 2.8, "median_lifetime_ps": 5.2, "percent_of_heat_capacity_that_carries_half_the_heat": 0.33}, "frequency_below_which_heat_is_carried_cm-1": {"50%": 52, "90%": 263}, "percent_of_heat_by_frequency_cm-1": {"0 to 50": 45, "50 to 100": 32, "100 to 150": 6, "150 to 200": 4, "200 to 250": 2, "250 to 300": 2, "300 to 350": 2, "350 to 400": 1, "400 to 450": 1, "over 450": 5}, "percent_of_heat_by_branch": {"1": 21, "2": 30, "3": 20, "4": 3, "5": 3, "6": 1, "7 to 72": 22}, "modes_that_carry_the_most_heat": [{"branch": 3, "at": "q = (1/9, 0, 0)", "equivalent_wavevectors": 2, "frequency_cm-1": 52, "speed_km_per_s": 6.2, "lifetime_ps": 11, "percent_of_heat": 5.9}, {"branch": 3, "at": "q = (0, 0, 1/5)", "equivalent_wavevectors": 2, "frequency_cm-1": 44, "speed_km_per_s": 6.1, "lifetime_ps": 10, "percent_of_heat": 4.2}, {"branch": 2, "at": "q = (0, 0, 1/5)", "equivalent_wavevectors": 2, "frequency_cm-1": 26, "speed_km_per_s": 3.8, "lifetime_ps": 27, "percent_of_heat": 4.1}, {"branch": 2, "at": "q = (1/9, 0, 0)", "equivalent_wavevectors": 2, "frequency_cm-1": 30, "speed_km_per_s": 3.6, "lifetime_ps": 21, "percent_of_heat": 3.7}, {"branch": 3, "at": "q = (0, 1/7, 0)", "equivalent_wavevectors": 2, "frequency_cm-1": 48, "speed_km_per_s": 5.2, "lifetime_ps": 6.2, "percent_of_heat": 2.6}, {"branch": 1, "at": "q = (0, 0, 1/5)", "equivalent_wavevectors": 2, "frequency_cm-1": 20, "speed_km_per_s": 3.2, "lifetime_ps": 20, "percent_of_heat": 2.2}, {"branch": 2, "at": "q = (1/9, 0, 1/5)", "equivalent_wavevectors": 2, "frequency_cm-1": 34, "speed_km_per_s": 3.0, "lifetime_ps": 17, "percent_of_heat": 1.7}, {"branch": 2, "at": "q = (0, 1/7, 1/5)", "equivalent_wavevectors": 2, "frequency_cm-1": 38, "speed_km_per_s": 3.4, "lifetime_ps": 12, "percent_of_heat": 1.6}], "heat_capacity_weighted_anharmonic_linewidth_percent_of_frequency": 5.3, "cubic_forces_at_classical_thermal_displacements_percent_of_harmonic": 20, "four_phonon_percent_of_heat_carrying_phonons_scattering": 7, "tunnelling_percent_of_conductivity": 40}, "structure": {"cell": {"a": 4.753, "b": 5.609, "c": 10.083, "alpha": 90.34, "beta": 91.18, "gamma": 90.11}, "sites": [["Hf", "1a", 0, 0, 0], ["Hf", "1a", 0.004, 0.0089, 0.4955], ["Hf", "1a", 0.0099, 0.3785, 0.7545], ["Hf", "1a", 0.5113, 0.5134, 0.4921], ["Ti", "1a", 0.0044, 0.3795, 0.2435], ["Ti", "1a", 0.5012, 0.8626, 0.7501], ["Ti", "1a", 0.5002, 0.8772, 0.2459], ["Ti", "1a", 0.5044, 0.515, 1.0023], ["O", "1a", 0.2124, 0.3056, 0.4047], ["O", "1a", 0.2282, 0.075, 0.1707], ["O", "1a", 0.2414, 0.2994, 0.9241], ["O", "1a", 0.2514, 0.0775, 0.6676], ["O", "1a", 0.2629, 0.5744, 0.1598], ["O", "1a", 0.2825, 0.5877, 0.659], ["O", "1a", 0.2755, 0.7895, 0.9046], ["O", "1a", 0.297, 0.8061, 0.4044], ["O", "1a", 0.7012, 0.8023, 0.0878], ["O", "1a", 0.7207, 0.5807, 0.8464], ["O", "1a", 0.7338, 0.7962, 0.5942], ["O", "1a", 0.7528, 0.5846, 0.327], ["O", "1a", 0.7567, 0.082, 0.3271], ["O", "1a", 0.77, 0.0725, 0.8292], ["O", "1a", 0.7727, 0.3116, 0.0832], ["O", "1a", 0.7896, 0.2965, 0.5833]], "relaxed_in": "r²SCAN", "starting_structure": "a calculated one from the Materials Project"}, "ground_state": {"method": "r²SCAN", "program": "dft", "energy_above_hull_meV_per_atom": 29, "magnetic_order": "none"}, "notes_on_the_results": {"notes": ["The conductivity would be 5% higher without four-phonon scattering, and unchanged in the relaxation-time approximation.", "Our own correction for the longest sound waves, which phono3py's mesh samples poorly, gives 11% of the conductivity.", "The grains' walls are taken to scatter every phonon. The conductivity in grains includes 0.94 W/(m K) of tunnelling, which was calculated again with the walls' scattering added to the modes' widths. The values by axis within one grain include tunnelling.", "Tunnelling isn't calculated again for the mean values without four-phonon scattering and with one isotope of each element, but is held at 0.93 W/(m K).", "By the fitted force constants, the lowest optical mode at Γ is 74 cm⁻¹, with 81% of its kinetic energy on Hf (42% on Hf1 and 21% on Hf2) and 13% on O; and the lowest mode of the waves that double the cell, at q = (0, 0, 1/2), is 47 cm⁻¹, moving the atoms mostly along b, with 78% of its kinetic energy on Hf (26% on Hf2 and 26% on Hf3) and 15% on O. A mode can be low because its atoms are heavy, so these shares needn't show which atom is held most loosely.", "At 600 K its phonons are strongly damped. Heat then also shifts their frequencies, which is left out, and can change the value by a third or more.", "A separate calculation of its harmonic spectrum, by frozen waves, found no imaginary mode at its own wavevectors."]}, "run_times": {"this_property": ["Drawing of randomly displaced supercells: 10 s on 4 vCPUs (Intel Xeon).", "r²SCAN single point, 298 runs: from 6 s (72 atoms, 6 k-points) to 56 s (120 atoms, 6 k-points) on 16 vCPUs, summing to 95 min.", "r²SCAN single point, 2 runs (96 atoms, 2 k-points): 14 to 16 s each on 4 vCPUs (AMD EPYC).", "r²SCAN DFPT permittivity and Born charges with their ground state (24 atoms, 32 k-points, further k-points of its own for the field's response): 57 s on 16 vCPUs (Intel Xeon).", "phono3py and FourPhonon, phonon Boltzmann transport with three-phonon scattering and randomly sampled four-phonon processes, after a fit of force constants to given forces (24 atoms, 315 three-phonon q-points): 2.0 h on 16 vCPUs (AMD EPYC).", "Together these used 57 vCPU-hours."]}}